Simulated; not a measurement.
{"film": "amorphous GeSe₂", "guest": "Ir", "charge": "0", "method": "Plane-wave PAW DFT in our DFT code, at Γ, in fixed periodic cells with one added atom of the guest. Many starts were proposed by a learned potential, and r²SCAN found every structure here, with a cutoff of 330 eV, coarse grids and a held total spin. Energies are single points at those structures, with a free spin and the program's search for lower electronic states, in r²SCAN, r²SCAN+rVV10 and PBEsol at 570 eV, and in HSE06 and DD-PBE0 at 510 eV. (The cutoffs are smooth, and the program's warnings quote their upper ends, 10% higher.) Another method may prefer another site, spin or path than r²SCAN's. DD-PBE0 is PBE0 with 1/ε∞ of exact exchange, here 0.18. A full shell with a wide gap was tested for a magnetic state only in r²SCAN. There is no spin–orbit coupling, and no thermal or zero-point term. A cell's highest filled and lowest empty Kohn–Sham levels are given where they lie at the guest, shifted for its images, which can put them outside the gap.", "cells": "The film is modelled by 6 periodic cells, with no surface, which were chosen from 10 for a low energy and a wide gap. First a learned NEP potential quenched them from the melt at a median rate of about 0.5 K/ps under 0.3 GPa, and the learned PET-MAD-S 1.6 annealed those. r²SCAN, in an earlier build of our DFT code, then aged each by keeping whichever of over 100 local disturbances lowered it, and r²SCAN+rVV10 relaxed it to zero stress. This record uses 3 of them. ", "check_against_measurements": "This film and charge haven't been checked. In the method's main check, which it missed, singly charged ions' barriers in SiO₂ and As₂Se₃ were about a quarter too low. Six looser comparisons were from 56% too low to 31% too high, and four disputed or doubtful measurements were missed by factors of 2 to 9.", "known_errors": "Cells' barriers scatter by a median 21% of their mean. A missed chain leaves a barrier too high, and a missed site too low. Searched twice as hard from another seed, 11 barriers under 2.8 eV moved by a mean of 7% (37% at worst). Higher ones are usually too high: 11 moved by a mean of 12% (39% at worst), mostly downwards. The RPA, at r²SCAN's structures, differed from 113 full shells' barriers by a mean of 4%, and VASP's r²SCAN from 14 barriers by 1%. In cells four times as large, 9 barriers at charge +1 moved by a mean of 1.4%, and 3 other saddles weren't found again. Real films have rarer and deeper traps, and other defects, than a few small cells do.", "film_alone": {"atoms_in_a_cell": {"Ge": 34, "Se": 68}, "density_g_per_cm3": 4.15, "r²SCAN_permittivity_at_Γ_as_a_median_of_three_cells": {"static": 7.86, "optical": 5.7}, "flaws_summed_over_these_cells": {"Ge with 2 bonds": 5, "Ge with 3 bonds": 3, "Se with 3 bonds": 4, "Se with 1 bonds": 1}}, "definitions": "A cell's barrier is the highest top on the lowest chain of hops found that takes the guest from its lowest site to a site at least 10 Å away, and counts from the lowest site. The search, in r²SCAN, pulled the guest from the low sites in many directions, ran elastic bands between some of them, converged the saddles that mattered, and relaxed to both sides of each. The other methods were run only at the first site and r²SCAN's one or two highest tops, so they can miss their own highest. It's that atom's own barrier, with no field and no other defect. The charge is the whole cell's, and the barrier has no correction for its images. The film's strain energy is that of its atoms as they stand, with the guest taken away, over the untouched film. Its lasting change compares the last site with the first, each emptied and relaxed. Two of the film's atoms count as bonded up to 0.33 Å over their covalent radii's sum, unless both are Si, Ge, B or P and they share two or more N, O or C neighbours. A bond is listed as broken or made only if their distance also changes by over 0.5 Å, and a metal's contacts with metals, Si or Ge aren't listed.", "this_charge's_mean_energy_over_the_stablest_at_mid-gap_eV": {"r²SCAN": 0.0, "HSE06": 0.02}, "methods_spread_percent_of_r²SCAN's": 13, "methods_agree_on_the_cells'_order": true, "rates": {"about": "log₁₀ of the rate a second of such a move, from each method's mean barrier, with an assumed prefactor of 10¹³ a second, no field, and the film and the charge unchanged. An error of 0.2 eV is 1.5 powers of ten at 400 °C.", "100 °C": {"r²SCAN": -26.3, "r²SCAN+rVV10": -25.9, "PBEsol": -24.3, "HSE06": -29.3, "DD-PBE0": -27.4, "r²SCAN's_slowest_and_fastest_cells": [-28.3, -24.1]}, "400 °C": {"r²SCAN": -8.8, "r²SCAN+rVV10": -8.6, "PBEsol": -7.7, "HSE06": -10.4, "DD-PBE0": -9.4, "r²SCAN's_slowest_and_fastest_cells": [-9.9, -7.5]}}, "by_cell": {"cell 1": {"search": "6 paths that a learned potential proposed, 495 pulls (198 of them drawing together atoms of the film that had lost a bond) and 24 bands met 388 sites and 48 converged saddles, in 32,777 force calls, of which the last 8,448 gained little or nothing.", "r²SCAN": {"lowest_site": {"film's_bonds_changed": {"broken": {"Ge–Se": 1}}, "neighbours_Å": "Ge 2.35, Ge 2.39, Se 2.43, Se 2.48, Se 2.58", "guest's_Bader_charge_e": -0.24, "cell's_moment_μB": 1.0, "guest's_Hirshfeld_moment_μB": 0.21, "film's_strain_energy_eV": 1.51, "atoms_within_3.6_Å_of_the_guest_xyz": "Ge -2.33 -0.28 -0.10; Ge -0.31 0.28 2.35; Se 0.19 -2.41 0.17; Se -0.04 2.47 -0.25; Se 1.24 0.06 -2.26; Se -2.24 -1.39 -2.28; Ge -1.02 0.72 -3.28"}, "highest_top": {"distance_from_the_lowest_site_Å": 7.7, "film's_bonds_changed_since_then": {"broken": {"Ge–Se": 1}, "made": {"Ge–Se": 2}}, "neighbours_Å": "Ge 2.30, Se 2.50, Se 2.51, Se 2.60, Se 2.60", "guest's_Bader_charge_e": -0.08, "cell's_moment_μB": 1.0, "guest's_Hirshfeld_moment_μB": 0.47, "highest_filled_level": {"share_on_the_guest": 0.31}, "film's_strain_energy_eV": 1.54, "atoms_within_3.6_Å_of_the_guest_xyz": "Ge -1.87 0.88 1.00; Se 0.12 -1.37 2.09; Se -1.05 -2.12 -0.84; Se 1.32 0.54 -2.18; Se -0.34 2.57 -0.17; Ge -2.90 -0.92 -1.82"}, "hops": [{"top_eV": 2.71, "top_is": "the highest point of a pull or a band, as no saddle converged", "neighbours_at_the_top_Å": "Ge 2.37, Se 2.41, Se 2.44, Se 2.46", "next_site_eV": 0.86, "neighbours_there_Å": "Ge 2.40, Ge 2.40, Se 2.52, Se 2.56, Se 2.56, Se 2.59", "guest_moves_Å": 2.0, "film's_largest_move_Å": 2.1}, {"top_eV": 2.69, "neighbours_at_the_top_Å": "Ge 2.37, Se 2.39, Se 2.57, Se 2.60, Ge 2.63, Ge 2.64, Ge 3.18", "next_site_eV": 1.78, "neighbours_there_Å": "Ge 2.32, Se 2.37, Ge 2.44, Se 2.49, Se 2.53", "guest_moves_Å": 2.8, "film's_largest_move_Å": 1.7, "lesser_sites_passed": 5}, {"top_eV": 2.66, "neighbours_at_the_top_Å": "Se 2.47, Se 2.50, Ge 2.54, Se 2.57, Se 2.58, Se 2.72", "next_site_eV": 1.79, "neighbours_there_Å": "Ge 2.41, Se 2.47, Se 2.48, Se 2.50, Se 2.61, Se 2.70", "guest_moves_Å": 2.3, "film's_largest_move_Å": 2.4, "lesser_sites_passed": 5}, {"top_eV": 2.66, "neighbours_at_the_top_Å": "Ge 2.42, Se 2.42, Se 2.43, Se 2.46, Ge 2.90", "next_site_eV": 1.47, "neighbours_there_Å": "Ge 2.35, Se 2.44, Se 2.49, Se 2.55, Se 2.70", "guest_moves_Å": 2.7, "film's_largest_move_Å": 1.0, "lesser_sites_passed": 4}, {"top_eV": 2.91, "neighbours_at_the_top_Å": "Ge 2.30, Se 2.50, Se 2.51, Se 2.60, Se 2.60", "next_site_eV": 2.01, "neighbours_there_Å": "Ge 2.37, Se 2.44, Se 2.50, Se 2.54, Se 3.07", "guest_moves_Å": 4.5, "film's_largest_move_Å": 1.1, "lesser_sites_passed": 6}, {"top_eV": 2.79, "neighbours_at_the_top_Å": "Se 2.38, Se 2.42, Se 2.42, Se 2.44", "next_site_eV": 1.63, "neighbours_there_Å": "Se 2.48, Se 2.48, Se 2.49, Se 2.52, Se 2.61, Ge 3.07", "guest_moves_Å": 3.3, "film's_largest_move_Å": 1.4, "lesser_sites_passed": 6}], "film's_bonds_changed_at_the_end": {"made": {"Ge–Se": 1}}, "lasting_change_in_the_film_eV": -0.44}}, "cell 2": {"search": "10 paths that a learned potential proposed, 508 pulls (206 of them drawing together atoms of the film that had lost a bond) and 21 bands met 423 sites and 52 converged saddles, in 36,226 force calls, of which the last 4,259 gained little or nothing. It had gone on from a lower site that was found after it first ended.", "r²SCAN": {"lowest_site": {"film's_bonds_changed": {"broken": {"Ge–Se": 5}, "made": {"Ge–Se": 5}}, "neighbours_Å": "Ge 2.37, Ge 2.41, Se 2.44, Se 2.46, Se 2.54, Se 2.56", "guest's_Bader_charge_e": -0.1, "cell's_moment_μB": 1.0, "guest's_Hirshfeld_moment_μB": 0.01, "lowest_empty_level": {"share_on_the_guest": 0.02}, "film's_strain_energy_eV": 3.51, "atoms_within_3.6_Å_of_the_guest_xyz": "Ge -1.14 -2.08 0.04; Ge -0.40 0.22 2.37; Se 2.31 -0.64 0.49; Se -1.84 1.42 -0.81; Se 0.82 2.38 -0.38; Se 0.51 -0.61 -2.44; Ge 2.62 -1.35 -1.84"}, "highest_top": {"distance_from_the_lowest_site_Å": 7.9, "film's_bonds_changed_since_then": {"broken": {"Ge–Se": 6}, "made": {"Ge–Se": 5}}, "guest's_Bader_charge_e": -0.21, "cell's_moment_μB": 1.0, "guest's_Hirshfeld_moment_μB": 0.46, "lowest_empty_level": {"share_on_the_guest": 0.32}, "film's_strain_energy_eV": 1.92, "atoms_within_3.6_Å_of_the_guest_xyz": "Se -2.27 -0.14 0.40; Ge 0.08 -1.31 1.97; Se 0.75 1.84 -1.45; Ge 2.02 1.17 0.82; Se 2.44 -1.12 1.47"}, "hops": [{"top_eV": 0.65, "neighbours_at_the_top_Å": "Ge 2.40, Se 2.43, Ge 2.44, Se 2.45, Se 2.52, Se 2.55", "next_site_eV": 0.03, "neighbours_there_Å": "Ge 2.36, Ge 2.42, Se 2.45, Se 2.46, Se 2.54, Se 2.57", "guest_moves_Å": 0.0, "film's_largest_move_Å": 0.5, "lesser_sites_passed": 1}, {"top_eV": 1.65, "top_is": "the highest point of a pull or a band, as no saddle converged", "neighbours_at_the_top_Å": "Ge 2.38, Ge 2.41, Ge 2.44, Se 2.45, Se 2.47, Se 3.13", "next_site_eV": 0.5, "neighbours_there_Å": "Ge 2.36, Ge 2.40, Se 2.42, Ge 2.42, Se 2.61, Se 2.92", "guest_moves_Å": 1.6, "film's_largest_move_Å": 1.7, "lesser_sites_passed": 1}, {"top_eV": 2.49, "top_is": "the highest point of a pull or a band, as no saddle converged", "neighbours_at_the_top_Å": "Ge 2.32, Ge 2.41, Se 2.47, Se 2.56, Se 2.56", "next_site_eV": 2.0, "neighbours_there_Å": "Ge 2.34, Ge 2.40, Se 2.42, Se 2.47, Se 2.56, Se 2.94", "guest_moves_Å": 3.3, "film's_largest_move_Å": 1.8, "lesser_sites_passed": 3}, {"top_eV": 2.56, "neighbours_at_the_top_Å": "Ge 2.36, Se 2.46, Se 2.54, Se 2.56, Se 2.61, Ge 2.76", "next_site_eV": 1.79, "neighbours_there_Å": "Se 2.34, Se 2.41, Ge 2.46, Ge 2.46, Se 2.49", "guest_moves_Å": 1.4, "film's_largest_move_Å": 2.5, "lesser_sites_passed": 2}, {"top_eV": 2.74, "next_site_eV": 1.72, "neighbours_there_Å": "Se 2.36, Se 2.40, Ge 2.43, Se 2.44, Se 2.51", "guest_moves_Å": 3.2, "film's_largest_move_Å": 1.7, "lesser_sites_passed": 10}, {"top_eV": 2.59, "neighbours_at_the_top_Å": "Ge 2.36, Se 2.39, Se 2.45, Se 2.46, Ge 2.48", "next_site_eV": 2.16, "neighbours_there_Å": "Ge 2.41, Se 2.43, Ge 2.45, Se 2.48, Se 2.57, Se 2.58", "guest_moves_Å": 1.4, "film's_largest_move_Å": 1.6, "lesser_sites_passed": 1}], "film's_bonds_changed_at_the_end": {"broken": {"Ge–Se": 7}, "made": {"Ge–Se": 6}}, "lasting_change_in_the_film_eV": -0.14}}, "cell 3": {"search": "5 paths that a learned potential proposed, 348 pulls (127 of them drawing together atoms of the film that had lost a bond) and 15 bands met 311 sites and 26 converged saddles, in 24,426 force calls, of which the last 7,564 gained little or nothing.", "r²SCAN": {"lowest_site": {"film's_bonds_changed": {"broken": {"Ge–Se": 3, "Se–Se": 1}, "made": {"Ge–Se": 2}}, "neighbours_Å": "Ge 2.43, Se 2.49, Se 2.50, Se 2.54, Se 2.57, Se 2.58", "guest's_Bader_charge_e": 0.1, "cell's_moment_μB": 1.0, "guest's_Hirshfeld_moment_μB": 0.03, "highest_filled_level": {"share_on_the_guest": 0.05}, "lowest_empty_level": {"share_on_the_guest": 0.05}, "film's_strain_energy_eV": 2.62, "atoms_within_3.6_Å_of_the_guest_xyz": "Ge -1.07 2.10 0.58; Se -1.80 -1.43 0.96; Se -1.84 -0.30 -1.67; Se 1.46 1.53 -1.42; Se 1.78 0.17 1.85; Se 1.31 -1.89 -1.17; Ge -0.74 -2.30 -2.36; Ge 3.15 1.25 0.13"}, "highest_top": {"distance_from_the_lowest_site_Å": 5.9, "film's_bonds_changed_since_then": {"broken": {"Ge–Se": 6}, "made": {"Ge–Se": 3}}, "neighbours_Å": "Ge 2.43, Ge 2.48, Se 2.50, Ge 2.51, Se 2.53, Se 2.67, Se 2.72", "guest's_Bader_charge_e": -0.19, "cell's_moment_μB": 1.0, "guest's_Hirshfeld_moment_μB": 0.26, "lowest_empty_level": {"share_on_the_guest": 0.22}, "film's_strain_energy_eV": 4.82, "atoms_within_3.6_Å_of_the_guest_xyz": "Ge -2.00 -0.66 1.20; Ge 1.39 -1.60 1.30; Se 0.64 1.66 1.76; Ge -0.64 -0.31 -2.41; Se 2.22 0.19 -1.19; Se -1.30 -2.32 -0.23; Se -2.27 1.51 -0.04"}, "hops": [{"top_eV": 2.08, "top_is": "the highest point of a pull or a band, as no saddle converged", "neighbours_at_the_top_Å": "Ge 2.44, Se 2.47, Ge 2.49, Se 2.56, Se 2.57, Se 2.58", "next_site_eV": 0.56, "neighbours_there_Å": "Ge 2.39, Se 2.44, Se 2.51, Se 2.54, Se 2.58, Se 2.59", "guest_moves_Å": 0.1, "film's_largest_move_Å": 1.1, "lesser_sites_passed": 2}, {"top_eV": 2.92, "top_is": "the highest point of a pull or a band, as no saddle converged", "neighbours_at_the_top_Å": "Ge 2.34, Se 2.36, Se 2.44, Se 2.59", "next_site_eV": 2.23, "neighbours_there_Å": "Se 2.29, Ge 2.38, Ge 2.42, Se 2.55, Se 2.60", "guest_moves_Å": 4.7, "film's_largest_move_Å": 1.7, "lesser_sites_passed": 5}, {"top_eV": 3.01, "neighbours_at_the_top_Å": "Ge 2.35, Se 2.37, Se 2.50, Se 2.52, Ge 2.83", "next_site_eV": 2.39, "neighbours_there_Å": "Ge 2.33, Se 2.36, Ge 2.37, Se 2.50, Se 2.58", "guest_moves_Å": 1.2, "film's_largest_move_Å": 1.0, "lesser_sites_passed": 1}, {"neighbours_at_the_top_Å": "Ge 2.43, Ge 2.48, Se 2.50, Ge 2.51, Se 2.53, Se 2.67, Se 2.72", "next_site_eV": 1.94, "neighbours_there_Å": "Ge 2.32, Se 2.41, Ge 2.42, Se 2.47, Se 2.55", "guest_moves_Å": 1.3, "film's_largest_move_Å": 1.5, "lesser_sites_passed": 1}, {"top_eV": 2.73, "neighbours_at_the_top_Å": "Ge 2.37, Ge 2.40, Se 2.50, Se 2.57, Se 2.70, Ge 2.91", "next_site_eV": 1.58, "neighbours_there_Å": "Ge 2.33, Ge 2.36, Se 2.40, Se 2.44", "guest_moves_Å": 2.3, "film's_largest_move_Å": 1.6, "lesser_sites_passed": 3}, {"top_eV": 2.99, "neighbours_at_the_top_Å": "Ge 2.37, Se 2.46, Se 2.46, Ge 2.61, Ge 2.83, Se 3.03", "next_site_eV": 2.56, "neighbours_there_Å": "Ge 2.35, Se 2.40, Se 2.46, Se 2.52", "guest_moves_Å": 3.0, "film's_largest_move_Å": 1.7, "lesser_sites_passed": 4}], "film's_bonds_changed_at_the_end": {"broken": {"Ge–Se": 5}, "made": {"Ge–Se": 5, "Se–Se": 1}}, "lasting_change_in_the_film_eV": -0.15}}}, "doubts": ["Some of these results are doubtful; see the notes after them."], "notes_on_the_results": {"doubts": ["At the lowest site in cell 1, the guest binds to or undoes a flaw of the cell's own (Ge with 2 bonds), which may hold some of the charge, and may be rarer in a real film.", "At the lowest site in cell 2, the guest binds to or undoes a flaw of the cell's own (Ge with 2 bonds, Ge with 3 bonds, Se with 3 bonds), which may hold some of the charge, and may be rarer in a real film.", "At the lowest site in cell 3, the guest binds to or undoes a flaw of the cell's own (Se with 1 bonds, Se with 3 bonds), which may hold some of the charge, and may be rarer in a real film."]}, "run_times": ["further relaxations at one charge, in r²SCAN at the searches' cutoff, in our DFT code, 3 runs (103 atoms): 337 to 416 s each on one H100.", "a stretch of the search for hops, in r²SCAN at the searches' cutoff, in our DFT code, 11 runs (103 atoms): 795 to 4,241 s each on one H100.", "searches for saddles and their ends with a learned potential, and not DFT, 8 runs (103 atoms): 628 to 865 s each on one shared H100.", "saddles from proposed paths, in r²SCAN at the searches' cutoff, in our DFT code, 4 runs (103 atoms): 539 to 642 s each on one H100.", "bands that could complete a lower chain, in r²SCAN at the searches' cutoff, in our DFT code, 3 runs (103 atoms): 150 to 168 s each on one H100.", "single points in r²SCAN, with the search for lower states, in our DFT code, 13 runs (102 to 103 atoms): 361 to 3,952 s each on 8 vCPUs (AMD EPYC, AMD EPYC 9755, Intel Xeon).", "single points in r²SCAN, then r²SCAN+rVV10, then PBEsol, with the search for lower states, in our DFT code, 9 runs (103 atoms): 572 to 1,261 s each on 8 vCPUs (AMD EPYC, AMD EPYC 9755).", "single points in HSE06, then DD-PBE0, with the search for lower states, in our DFT code, 9 runs (103 atoms): 48 to 87 s each on one H100.", "relaxations of the film with the guest taken out, in r²SCAN at the searches' cutoff, in our DFT code, 4 runs (102 atoms): 641 to 1,449 s each on 4 vCPUs (AMD EPYC 9755)."]}